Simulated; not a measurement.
{"formula": "VIr2Zn2", "space_group": "Cmmm", "property": "Bader charges", "method": {"name": "r²SCAN, with Bader's analysis of the density", "program": "our DFT code", "known_error": "In our tests on over 100 crystals, our DFT code's and VASP's mean charges of an element differed by 0.01 e in the median, and by about 0.3 e at most, in perchlorates, where our DFT code's match a calculation with all the electrons."}, "notes": ["A Bader charge is not an oxidation state: in a salt it's usually smaller, and in an alloy it also counts how the atoms share the space.", "Our own script averages the atoms' charges, and gives any maximum of the density on a bond between two like atoms of a non-metal or metalloid to those atoms.", "Electrons between the atoms, as in an electride, count as an atom's unless the density has a maximum there.", "The values leave out spin–orbit coupling.", "The remaining notes are on the crystal's structure and ground state.", "r²SCAN can give a metal moments that are too large, or that the real one lacks, and can choose the wrong order."], "caution": "The crystal's structure or ground state is in some doubt; see the notes after the results.", "structure": {"cell": {"a": 2.799, "b": 18.086, "c": 2.842}, "sites": [["V", "2a", 0, 0, 0], ["Ir", "4j", 0, 0.4082, 0.5], ["Zn", "4i", 0, 0.1886, 0]], "relaxed_in": "r²SCAN", "starting_structure": "a calculated one from the Alexandria database"}, "values": {"mean_charges_e": {"V": 1.31, "Ir": -0.96, "Zn": 0.31}, "mean_basin_volumes_Å3": {"V": 8.5, "Ir": 18.2, "Zn": 13.5}}, "ground_state": {"method": "r²SCAN", "program": "our DFT code", "energy_above_hull_meV_per_atom": 65, "magnetic_order": "antiferromagnetic", "kind_of_order_is_decided_in_this_method": false}, "notes_on_the_results": {"notes": ["The remaining notes are on the crystal's structure and ground state.", "The magnetic order is undecided, since the lowest states are too close to rank with confidence."]}, "run_times": {"this_property": ["Our DFT code, r²SCAN single point with Bader charges (10 atoms, 720 k-points, spin-polarised): 44 s on 16 vCPUs (AMD EPYC)."]}}